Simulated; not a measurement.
{"film": "amorphous In–Ga–Zn oxide (In:Ga:Zn = 10:1:1)", "defect": "one added H", "method": "Plane-wave PAW DFT in VASP 6.6.1, with the potentials In_d, Ga_d_GW, Zn, O and H, at 450 eV, in a periodic amorphous cell of about 72 metal atoms, made self-consistent at the one k-point (¼, ¼, ¼). Each run begins with a rough one in PBEsol, which in a charged cell gives a BRMIX warning, as it starts from neutral atoms. Every run is a single point at a structure that r²SCAN relaxed in our DFT code, in a cell that a learned potential had quenched. A defect's structure is a minimum from a search about one site. It needn't be the lowest there, nor its charge the stable one. The cell has one defect for about 100 O, and a uniform background cancels any charge. Its O are matched to the perfect film's by the least movement, which also names any vacant site, and a distance from the defect is from the nearest of that site and its H. r²SCAN and LAK are meta-GGAs, and HSE06 is a screened hybrid. A quadrupole coupling, as NMR sees it, is C_Q = eQV_zz/h, where V_zz is the largest principal value in size of the electric field gradient at the nucleus, with the atoms at rest and no spin. η is that tensor's asymmetry, from 0 to 1, and near 1 the sign of C_Q means little. Q is 2.85783 for ²H, −25.58 for ¹⁷O, 772 for ¹¹⁵In, 107 for ⁷¹Ga and 122 for ⁶⁷Zn, in mb (Pyykkö, Mol. Phys. 116, 1328, 2018), the last good to 8%. The cores are frozen, so their polarisation is left out. The atoms described are any H, any hydroxyl's O, the nearest metal to any H on metal and, where electrons are trapped, the nearby metal or pair of metals whose spheres gain most s electrons in r²SCAN. Beside an H, those must also match the metals that hold the electrons in our DFT code. If that leaves no O or no metal, the most changed one is added, which is that within 4 Å whose 1s level the defect moves most, up or down. In, Ga and Zn count as bonded to O within 2.65, 2.35 and 2.5 Å, and to H within 2.45, 2.2 and 2.25, and H to O within 1.3.", "film's_making": "The film is modelled by 7 cubic, periodic and stoichiometric cells of 177 atoms, with no surface and no hydrogen of their own. A learned potential cooled each from a melt, at 30 K/ps from 1,900 to 700 K, at no pressure. Most compositions were cooled more slowly, but those like this one then tend to crystallise. 1 more of this film's cells was dropped for beginning to crystallise. r²SCAN relaxed the cells to zero pressure, though a cube keeps a shear stress of about 1 GPa, and aged them: it put a vacancy (neutral, and +2) or a proton at each O, or a hydride beside each metal atom, relaxed, undid that and relaxed again, and kept any form that was over 0.04 eV lower with no O–O or metal–metal bond. A wider search can still find lower ones. A sputtered or ALD film isn't made so, and its structure may differ.", "known_errors": "Against PySCF's r²SCAN with all electrons in 11 small molecules, the gradients at In, Ga and Zn were on average 10 to 12% too small with the usual potentials, and 2 to 4% with semicore ones, which free the next s and p shells. With either they were about 4% too small at O, and 3% too large at H. In four cells of amorphous InGaZnO₄, semicore potentials raised In's by 10%, Ga's by 9% and Zn's by 4%. No value here is corrected for that. In five defects' cells with the usual potentials, a cutoff of 600 eV or four k-points moved an element's in r²SCAN by under 1% on average. No larger cell was tried, and no second code has repeated a film.", "lab_check": "Against seven measured couplings of Zn, Ga and O in crystalline oxides and hydroxides, r²SCAN's median miss was 20%, which misses our bar of 15%, LAK's 20% and HSE06's 18%. r²SCAN's were 20 to 26% too small at three Ga, 43% at the one Zn, and up to 17% too large at three O. With semicore potentials, which we tried afterwards, its median miss was 18%. We found none at In or H, or in a film.", "series": "Quadrupole couplings: added H atoms in amorphous In–Ga–Zn oxide (In:Ga:Zn = 10:1:1)", "cell": {"name": "cell 7, site 128", "atoms_with_no_defect": "In60 Ga6 Zn6 O105", "side_Å": 13.43, "film's_density_g/cm³": 6.57}, "charge": "−1", "hydrogen_is": "a hydroxyl", "atoms_within_4_Å_of_the_defect_or_described_below,_by_their_numbers_in_this_cell,_xyz_in_Å": "H 177: 0.00 0.00 0.00; O 94: 0.07 0.42 0.88; O 89: -1.49 0.05 -1.19; In 20: -1.96 1.28 0.53; O 168: 1.56 -2.12 0.38; In 10: 2.19 1.13 1.16; In 28: 0.56 -1.61 2.22; Ga 61: -0.64 -0.13 -2.87; O 143: 0.91 -1.10 -2.81; O 128: 3.08 0.45 -0.61; O 166: 2.09 -0.32 2.58; O 90: -1.05 3.20 -0.14; In 44: -2.84 -1.52 -1.01; In 18: 2.66 -1.61 -1.40; O 155: -1.05 -2.99 -1.62; O 132: -3.52 -0.24 0.90; O 146: -0.77 -0.71 3.56; O 85: 1.90 3.17 0.34; In 17: 0.22 -3.74 -0.12; O 91: -0.57 -3.26 1.81; O 73: 0.95 2.20 3.00; In 53: 0.15 3.51 1.58; O 103: -0.32 1.61 -3.51; Zn 67: -0.63 1.21 3.69; O 107: -1.77 2.57 2.41; In 46: 4.51 -1.24 -3.58", "about_this_form": ["This form is a minimum in r²SCAN, but not in HSE06. Relaxing it in HSE06 in our DFT code led to another structure, with a move of 0.6 Å. All values here, HSE06's included, are at r²SCAN's structure.", "A wider search in r²SCAN has since found a lower form at this site and charge.", "In r²SCAN this form's highest filled level lies over the conduction edge or within 0.3 eV of it, so in a larger cell the band may take its electrons.", "Its H is bonded as at charge +1, and metals nearby trap the two further electrons. Except in Ga-rich films with no In, such forms nearly always lie over their site's form at +1 in HSE06, even with the Fermi level at the conduction edge.", "The film doesn't go back once this defect is undone, so its changes include a lasting rearrangement."], "nuclei": [{"nucleus": "²H of atom 177", "is": "a hydroxyl's H", "neighbours_(and_how_many_O_each_metal_has)": "nearest O at 0.977 and 1.91 Å; its O has In at 2.23 Å (6 O), In at 2.26 Å (6 O), In at 2.48 Å (6 O)", "C_Q_MHz": {"r²SCAN": 0.261, "LAK": 0.26, "HSE06": 0.263}, "η": {"r²SCAN": 0.03, "LAK": 0.03, "HSE06": 0.03}}, {"nucleus": "¹⁷O of atom 94", "is": "a hydroxyl's O", "neighbours_(and_how_many_O_each_metal_has)": "In at 2.23 Å (6 O), In at 2.26 Å (6 O), In at 2.48 Å (6 O); H at 0.977 Å", "from_the_defect_Å": 0.98, "in_the_perfect_film": "In at 2.07 Å (6 O), In at 2.13 Å (5 O), In at 2.17 Å (6 O)", "moved_from_there_Å": 0.31, "in_the_perfect_film_in_r²SCAN": {"C_Q_MHz": 5.33, "η": 0.4}, "C_Q_MHz": {"r²SCAN": -4.94, "LAK": -5.24, "HSE06": -4.91}, "η": {"r²SCAN": 0.71, "LAK": 0.61, "HSE06": 0.75}}, {"nucleus": "¹¹⁵In of atom 46", "is": "a metal with a share of the trapped electrons", "neighbours": "O at 2.09, 2.16, 2.33 and 2.50 Å; nearest metal In at 2.88 Å", "from_the_defect_Å": 5.89, "in_the_perfect_film": "O at 2.02, 2.04, 2.08, 2.22 and 2.32 Å; nearest metal Zn at 3.12 Å", "moved_from_there_Å": 0.34, "s_electrons_gained_in_r²SCAN": 0.17, "in_the_perfect_film_in_r²SCAN": {"C_Q_MHz": 239, "η": 0.61}, "C_Q_MHz": {"r²SCAN": 323, "LAK": 329, "HSE06": 341}, "η": {"r²SCAN": 0.9, "LAK": 0.96, "HSE06": 0.94}}], "other_atoms_within_4_Å": {"columns": "the atom (and its neighbours), its distance from the defect in Å, C_Q in MHz in the perfect film in r²SCAN, the same here in r²SCAN, LAK and HSE06, and η here in r²SCAN", "rows": ["O 89 (In2Ga) 1.91 6.05 5.33 4.97 5.59 0.41", "In 20 (6 O) 2.40 -261 168 164 178 0.53", "O 168 (In3Zn) 2.66 2.53 -2.25 -2.06 -2.42 0.42", "In 10 (6 O) 2.72 -167 -229 -228 -241 0.43", "In 28 (6 O, was 5 O) 2.80 301 457 456 479 0.51", "Ga 61 (4 O) 2.94 -10.7 -16.2 -16.3 -17.1 0.43", "O 143 (In2Ga) 3.15 5.13 5.44 5.09 5.65 0.64", "O 128 (In2Ga) 3.17 5.38 5.22 4.66 5.53 0.35", "O 166 (In3) 3.33 5.52 5.36 4.90 5.67 0.59", "O 90 (In3) 3.37 -3.14 3.26 -3.00 3.48 0.98", "In 44 (6 O) 3.38 -291 -303 -300 -320 0.50", "In 18 (5 O) 3.41 133 -188 -198 -204 0.63", "O 155 (In4) 3.56 2.00 1.95 1.87 2.04 0.25", "O 132 (In4) 3.64 -3.84 -3.55 -3.31 -3.73 0.76", "O 146 (InGaZn) 3.72 4.54 4.92 4.47 5.18 0.51", "O 85 (In4) 3.72 -3.60 -3.62 -3.45 -3.79 0.51", "In 17 (6 O) 3.75 128 155 153 165 0.67", "O 91 (In3) 3.77 -3.84 4.16 3.71 4.49 0.89", "O 73 (In3Zn) 3.84 3.80 3.55 3.31 3.70 0.41", "In 53 (5 O) 3.85 187 -190 -188 -201 0.76", "O 103 (In2GaZn) 3.87 -1.62 -1.62 -1.47 -1.70 0.21", "Zn 67 (4 O) 3.94 26.3 28.3 29.0 28.8 0.23", "O 107 (In4Zn) 3.94 0.71 -0.92 -0.85 -1.00 0.60"]}, "run_times": ["r²SCAN ground state, with core levels and field gradients, in VASP, 2 runs (177 to 178 atoms): 626 to 959 s each on 16 vCPUs (AMD EPYC, Intel Xeon).", "LAK ground state, with core levels and field gradients, in VASP (178 atoms): 971 s on 16 vCPUs (AMD EPYC).", "HSE06 ground state, with core levels and field gradients, in VASP (178 atoms): 4,154 s on 16 vCPUs (Intel Xeon)."]}